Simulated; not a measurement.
{"formula": "SeF", "space_group": "P1", "property": "refractive index and optical absorption", "method": {"name": "r²SCAN+rVV10 by independent particles, moved to HSE06's gap, without excitons, local fields, phonons or spin–orbit coupling", "program": "dft", "known_error": "In our tests on 54 crystals with direct gaps over 1.2 eV, it missed the refractive index measured below the gap by 3% on average, while Abbe numbers were about a quarter too high, and absorption near the edge was often only half the measured."}, "notes": ["Local fields would lower the index and the absorption most for light polarised perpendicular to its chains.", "The onsets share the error of HSE06's gap. In our tests on 150 semiconductors to which it gave 1 to 4 eV, HSE06 missed the measured gap by 0.3 eV on average, and was up to about 1 eV too narrow in ionic ones.", "Coordinates of k are in the reciprocal axes of the conventional cell.", "The remaining notes are on the crystal's structure and ground state.", "The gap of a halide in r²SCAN+rVV10 is typically 25 to 35% too narrow, by our tests."], "caution": "Some of these results are doubtful; see the notes after them.", "structure": {"cell": {"a": 4.871, "b": 4.538, "c": 7.569, "alpha": 100.03, "beta": 103.29, "gamma": 98.06}, "sites": [["Se", "1a", 0, 0, 0], ["Se", "1a", 0.1089, 0.6205, 0.666], ["Se", "1a", 0.4187, 0.0013, 0.233], ["Se", "1a", 0.6628, 0.6648, 0.0945], ["F", "1a", 0.1384, 0.4414, 0.4505], ["F", "1a", 0.4356, 0.895, 0.6951], ["F", "1a", 0.7475, 0.4046, 0.6141], ["F", "1a", 0.944, 0.8885, 0.5719]], "relaxed_in": "r²SCAN+rVV10", "starting_structure": "a calculated one from the Alexandria database"}, "values": {"refractive_index_at_long_wavelengths": 2.24, "electronic_permittivity": 5.02, "refractive_index_at_589_nm": 2.46, "refractive_index_at_589_nm_by_polarisation": {"at 22° from c": 2.14, "nearly perpendicular to the ac plane": 2.32, "at 9° from a": 2.86}, "birefringence_at_long_wavelengths": 0.525, "birefringence_at_589_nm": 0.722, "abbe_number": null, "onset_of_direct_absorption_at_1_per_μm_eV": 2.58, "onset_above_band_gap_eV": 0.25, "onset_of_direct_absorption_at_10_per_μm_eV": 2.83, "direct_absorption_at_589_nm_per_μm": 0, "efficiency_of_an_ideal_solar_cell_0.5_μm_thick_by_direct_absorption_percent": 9.7}, "ground_state": {"method": "r²SCAN+rVV10", "program": "dft", "energy_above_hull_meV_per_atom": 38, "magnetic_order": "none"}, "notes_on_the_results": {"notes": ["Every transition is moved up by 0.66 eV, which makes the least direct gap 2.57 eV, as in HSE06. The band gap in HSE06 is 2.33 eV, and without phonons nothing is absorbed between the two.", "The transition across r²SCAN+rVV10's least direct gap, at the zone-boundary point k = (0.5, 0, −0.5), is weak: its Kane energy 2|p|²/m is 0.43 eV, as a mean over polarisations. No transition at that point up to 3.0 eV higher has a mean Kane energy of 1 eV.", "Some polarisation reaches 1 per μm at 2.57 eV, and at 2.88 eV all of them do, a spread of 0.31 eV. The first polarisation lies nearly perpendicular to the bc plane and the last at 26° from c, 86° apart.", "Up to 10 eV, the mean ε₂, smoothed by 0.1 eV, has peaks of 5.7 at 3.7 eV, 4.2 at 7.1 eV and 4.4 at 9.3 eV.", "The mean index rises by 0.3270 from 656 to 486 nm, for an Abbe number of 4.5, which doesn't count, since the crystal absorbs at or near those wavelengths.", "Sunlight (AM1.5G) offers 8.5 mA/cm² above the band gap of 2.33 eV, of which a film 500 nm thick on a mirror, with no reflection at its front, absorbs 5.2 by direct transitions. With only the radiative loss of a perfect absorber with that gap, a film's efficiency would be 9.7%.", "Spin–orbit coupling, which is left out, narrows the band gap by 0.09 eV, and may move the onsets by as much.", "The remaining notes are on the crystal's structure and ground state.", "The crystal's relaxation moved far from the starting structure."]}, "run_times": {"this_property": ["HSE06 single point with band energies (8 atoms, 75 k-points, bands at 6 k-points): 19 s on 16 vCPUs (AMD EPYC).", "r²SCAN+rVV10 single point with independent-particle optics (8 atoms, 120 k-points, 60-point k-mesh for the optics, 77 bands, k·p interpolation between the k-points): 47 s on 4 vCPUs (AMD EPYC).", "r²SCAN+rVV10 single point with independent-particle optics (8 atoms, 120 k-points, 1 k-point for the optics, 14 empty bands): 48 s on 4 vCPUs (AMD EPYC).", "Together these used 11 vCPU-minutes."]}}